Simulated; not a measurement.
{"formula": "Zr5Co", "space_group": "Cm", "property": "plasma frequency and Fermi velocity", "method": {"name": "r²SCAN", "program": "The DFT code and BoltzTraP2 26.3.1", "known_error": "In our tests on 28 metals, its plasma frequencies missed the measured ones by 13% in the median and were mostly too high, most of all in the magnets Fe and FeSn, at 1.7 and 2.6 times the measured."}, "notes": ["BoltzTraP2 interpolated the bands from 1828 irreducible k-points. The sums over the Fermi surface are at 300 K, without spin–orbit coupling. The plasma frequency is Drude's, unscreened. All electrons are taken to have one mean free path λ, which isn't calculated. Correlations that make electrons heavier are left out.", "These are the figures of the magnetic order that is given, and can change much with that order.", "The remaining notes are on the crystal's structure and ground state.", "r²SCAN puts the magnetic metals Cr, Fe and Co too low in energy beside many of their compounds, so one that has been made can seem unstable, most of all where that element is among its competing phases.", "r²SCAN can give a metal moments that are too large, or that the real one lacks, and can choose the wrong order."], "structure": {"cell": {"a": 10.856, "b": 3.204, "c": 7.67, "beta": 108.29}, "sites": [["Zr", "2a", 0, 0, 0], ["Zr", "2a", 0.0423, 0, 0.4142], ["Zr", "2a", 0.2955, 0, 0.1575], ["Zr", "2a", 0.3671, 0, 0.63], ["Zr", "2a", 0.6709, 0, 0.7803], ["Co", "2a", 0.7254, 0, 0.3778]], "relaxed_in": "r²SCAN", "starting_structure": "a calculated one from the Alexandria database"}, "values": {"plasma_frequency_eV": 2.33, "rms_fermi_velocity_1e5_m_per_s": 1.95, "resistivity_times_mean_free_path_1e-16_ohm_m2": 19.4, "lowest_plasma_frequency_eV": 1.82, "highest_plasma_frequency_eV": 3.03, "resistivity_times_mean_free_path_along_best_axis_1e-16_ohm_m2": 12.1, "resistivity_times_mean_free_path_along_worst_axis_1e-16_ohm_m2": 28.1}, "ground_state": {"method": "r²SCAN", "program": "dft", "energy_above_hull_meV_per_atom": 86, "magnetic_order": "antiferromagnetic"}, "notes_on_the_results": {"notes": ["The plasma frequency is 3.03 eV along b, 1.95 at 8° from the normal to the ab plane and 1.82 at 8° from a, with a root mean square of 2.33. On their own k-mesh, these sums have 1.15 states per eV and atom at the Fermi level.", "The resistivity times λ is 12.1 × 10⁻¹⁶ Ω m² along b, 27.4 at 21° from the normal to the ab plane and 28.1 at 8° from [10−1], with a harmonic mean of 19.4."]}, "run_times": {"this_property": ["r²SCAN single point with band energies, 11 runs (12 atoms, 405 k-points, spin-polarised): from 79 s (bands at 104 k-points) to 2.4 min (bands at 457 k-points) on 16 vCPUs (AMD EPYC), summing to 21 min.", "BoltzTraP2, band interpolation and Boltzmann transport, 4 runs (12 atoms, 22 bands): from 5 s (104 irreducible k-points) to 31 s (1,828 irreducible k-points) on 4 vCPUs (AMD EPYC), summing to 51 s.", "Together these used 5.6 vCPU-hours."]}}